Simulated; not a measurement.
{"formula": "KPO3", "space_group": "P2_1/c", "property": "band gap", "method": {"name": "HSE06, without phonons or spin–orbit coupling, but for the values that name the coupling", "program": "dft"}, "notes": ["Coordinates of k are in the reciprocal axes of the conventional cell."], "values": {"band_gap_eV": 7.04, "gap_type": "direct", "valence_top_at": "Γ", "conduction_bottom_at": "Γ", "least_direct_gap_eV": 7.04, "band_gap_with_spin_orbit_eV": 7.04}, "structure": {"cell": {"a": 7.371, "b": 11.976, "c": 11.913, "beta": 114.96}, "sites": [["K", "4e", 0.0746, 0.1425, 0.4198], ["K", "4e", 0.2282, 0.082, 0.8784], ["K", "4e", 0.3056, 0.744, 0.9002], ["P", "4e", 0.2495, 0.171, 0.1769], ["P", "4e", 0.2825, 0.5715, 0.6541], ["P", "4e", 0.3914, 0.5549, 0.1638], ["O", "4e", 0.1037, 0.2379, 0.2045], ["O", "4e", 0.1526, 0.6617, 0.6644], ["O", "4e", 0.1614, 0.045, 0.1437], ["O", "4e", 0.2727, 0.5484, 0.0278], ["O", "4e", 0.2846, 0.5737, 0.2439], ["O", "4e", 0.3175, 0.2096, 0.0824], ["O", "4e", 0.36, 0.5768, 0.5576], ["O", "4e", 0.439, 0.1505, 0.3094], ["O", "4e", 0.4678, 0.5553, 0.79]], "relaxed_in": "r²SCAN", "starting_structure": "a measured one from the Crystallography Open Database"}, "ground_state": {"method": "r²SCAN", "program": "dft", "energy_above_hull_meV_per_atom": 0, "band_gap_eV": 5.92, "magnetic_order": "none"}, "notes_on_the_results": {"notes": ["The valence bands are as high at the zone-boundary point k = (0.5, 0, 0), to within 0.01 eV.", "Spin–orbit coupling doesn't change the gap in r²SCAN on this structure, and so is taken not to change HSE06's."], "on_the_method": {"known_error": "In our tests on 19 crystals other than halides to which it gave over 6 eV, HSE06 missed the measured gap, mostly an edge of absorption, by 0.65 eV on average, and was usually too narrow."}}, "run_times": {"this_property": ["HSE06 single point with band energies (60 atoms, 6 k-points, bands at 6 k-points): 59 s on 32 vCPUs (Intel Xeon).", "r²SCAN+SOC single point with band energies (60 atoms, 12 k-points, with a search for the band edges over many further k-points): 88 s on 16 vCPUs (Intel Xeon).", "Together these used 55 vCPU-minutes.", "Of these, the runs added for a study of the band edges with spin–orbit coupling (methods run: r²SCAN+SOC) used 23 vCPU-minutes.", "A calculation may also rest on runs that weren't added for it."]}}